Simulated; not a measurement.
{"formula": "Ti4GeC2Sb", "space_group": "P-6m2", "property": "Mössbauer parameters", "of": {"nucleus": "121Sb"}, "method": {"name": "r²SCAN", "program": "dft", "known_error": "In our tests its isomer shifts missed 16 measured ones by 0.5 mm/s on average, and its quadrupole couplings missed 83 measured ones of various elements, three of them Sb's, by 10% in the median."}, "notes": ["The parameters are for atoms at rest. Velocities are for the γ ray of 37.13 keV. The coupling is eQVzz, for the ground level's tabulated quadrupole moment Q of −543 mb (Stone, IAEA, INDC(NDS)-0833, 2021).", "The isomer shift is against InSb, from the density at the nucleus by a straight line that is fitted to the measured shifts of 16 sites. In our tests that line put InSb itself at +0.47 mm/s, and not at zero. How well it ranks similar crystals hasn't been tested.", "Spin–orbit coupling is left out, which can move the gradients at and beside Sb. In our tests it moved some heavy elements' by next to nothing, and Bi's in Bi₂Se₃ by over half."], "values": {"sites": {"Sb": {"isomer_shift_mm_per_s": -0.05, "quadrupole_coupling_mm_per_s": 11.45, "Vzz_1e21_V_per_m2": -26.1, "asymmetry": 0, "Vzz_axis": "along c"}}}, "structure": {"cell": {"a": 3.16, "c": 13.049}, "sites": [["Ti", "2g", 0, 0, 0.3289], ["Ti", "2h", "1/3", "2/3", 0.1569], ["Ge", "1a", 0, 0, 0], ["C", "2i", "2/3", "1/3", 0.2436], ["Sb", "1d", "1/3", "2/3", 0.5]], "relaxed_in": "r²SCAN", "starting_structure": "a calculated one from the Open Quantum Materials Database"}, "ground_state": {"method": "r²SCAN", "program": "dft", "energy_above_hull_meV_per_atom": 44, "magnetic_order": "none"}, "notes_on_the_results": {"notes": ["By Löwdin's projections, Sb's valence shell holds 1.63 s and 3.59 p electrons, of which the p orbital along the axis of Vzz holds 1.40 electrons, and the two across it 1.10 each on average. These counts move charge from anions to cations, so they compare only between sites with like neighbours, and to about 0.03 electron. In our tests such counts followed large changes of a gradient, but not always those of about 10%. In a few test crystals an s electron was worth about −19 mm/s of shift, and a p electron +1."]}, "run_times": {"this_property": ["r²SCAN single point with electric field gradients (8 atoms, 4,732 k-points): 16 s on 16 vCPUs (AMD EPYC).", "r²SCAN single point with electric field gradients (8 atoms, 2,000 k-points): 13 s on 4 vCPUs (AMD EPYC).", "r²SCAN single point (8 atoms, 1,024 k-points): 13 s on 4 vCPUs (AMD EPYC).", "Together these used 6.0 vCPU-minutes."]}}